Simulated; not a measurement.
{"series": "The ions of ZrCl₂₋ₙ(NMe2)ₙ, in the gas", "what_changes": "the number of Cl ligands that NMe2 replaces, n", "about": "These values are gathered from the members' own records, and the series may have further members that aren't given here. A pair of members is compared in the methods that have both. The methods disagree on it if two put it in opposite orders, each by more than any stated margin, and it's otherwise too close to tell if one is within that margin. Signs are counted likewise. A percentage is null where the mean size is within the margin. Agreement between methods doesn't show that they're right.", "quantities": [{"quantity": "the vertical ionisation energy, in eV", "methods_and_checks": ["Single points in PySCF, in a triple-zeta basis with diffuse functions (quadruple zeta for CCSD(T)), on ωB97X-D3(BJ) structures, with a shared spin–orbit shift and, unless the value is vertical, zero-point energy. A member may never have been made. The check that follows covers only the members that are marked as within it. On 24 measured vertical ionisation energies of transition metals' compounds (d⁰ and d¹⁰ halides and oxides, metallocenes and two carbonyls), ωB97M-V is off by a mean of 0.22 eV (2.3%), which passes the limit of 5% that was set beforehand, as do its trends."], "members": [{"member": "ZrCl2", "note": "It's within the check. The lowest state of ZrCl2⁺ at the neutral's structure differs from the neutral's by more than one electron's orbital, so a spectrum's first strong band may be another's.", "ωB97M-V": 7.42, "PBE0-D3(BJ)": 7.54, "r²SCAN-D4": 7.58, "B2GP-PLYP-D3(BJ)": 7.51, "CCSD(T)": 7.57}, {"member": "ZrCl(NMe2)", "note": "The methods disagree on the spin of ZrCl(NMe2): the singlet is lower in ωB97M-V, by up to 0.02 eV. The relaxed ZrCl(NMe2) is taken as the triplet in every method.", "ωB97M-V": 6.33, "PBE0-D3(BJ)": 6.44, "r²SCAN-D4": 6.46, "B2GP-PLYP-D3(BJ)": 6.39, "CCSD(T)": 6.46}, {"member": "Zr(NMe2)2", "note": "The methods disagree on the spin of Zr(NMe2)2: the triplet is lower in r²SCAN-D4, by up to 0.03 eV. The relaxed Zr(NMe2)2 is taken as the singlet in every method. In ωB97M-V, Zr(NMe2)2 is a mixture of spins (⟨S²⟩ is 0.52, against 0.00 for a pure singlet), and no energy is corrected for that.", "ωB97M-V": 5.64, "PBE0-D3(BJ)": 5.56, "r²SCAN-D4": 5.54, "B2GP-PLYP-D3(BJ)": 5.6, "CCSD(T)": 5.65}], "agreement": {"margin": 0.05, "all methods": {"on_each_member's_sign": {"agree": 3, "disagree": 0}, "on_each_pair's_order": {"agree": 3, "disagree": 0}}, "PBE0-D3(BJ) against ωB97M-V": {"on_each_member's_sign": {"agree": 3, "disagree": 0}, "on_each_pair's_order": {"agree": 3, "disagree": 0}, "mean_difference": 0.05, "mean_absolute_difference_as_percent_of_the_mean_size": 1.6, "mean_absolute_difference_in_changes_between_members_as_percent_of_their_mean_size": 11.2}, "r²SCAN-D4 against ωB97M-V": {"on_each_member's_sign": {"agree": 3, "disagree": 0}, "on_each_pair's_order": {"agree": 3, "disagree": 0}, "mean_difference": 0.0633, "mean_absolute_difference_as_percent_of_the_mean_size": 2.0, "mean_absolute_difference_in_changes_between_members_as_percent_of_their_mean_size": 14.6}, "B2GP-PLYP-D3(BJ) against ωB97M-V": {"on_each_member's_sign": {"agree": 3, "disagree": 0}, "on_each_pair's_order": {"agree": 3, "disagree": 0}, "mean_difference": 0.0367, "mean_absolute_difference_as_percent_of_the_mean_size": 1.0, "mean_absolute_difference_in_changes_between_members_as_percent_of_their_mean_size": 7.3}, "CCSD(T) against ωB97M-V": {"on_each_member's_sign": {"agree": 3, "disagree": 0}, "on_each_pair's_order": {"agree": 3, "disagree": 0}, "mean_difference": 0.0967, "mean_absolute_difference_as_percent_of_the_mean_size": 1.5, "mean_absolute_difference_in_changes_between_members_as_percent_of_their_mean_size": 7.9}}}, {"quantity": "the adiabatic ionisation energy, in eV", "methods_and_checks": ["Single points in PySCF, in a triple-zeta basis with diffuse functions (quadruple zeta for CCSD(T)), on ωB97X-D3(BJ) structures, with a shared spin–orbit shift and, unless the value is vertical, zero-point energy. A member may never have been made. Each ion has the lowest form that any start reached. Other isomers weren't searched for, and may lie lower. The check that follows covers only the members that are marked as within it. On 23 measured adiabatic ionisation energies of transition metals' compounds (small oxides, carbonyls, Cp compounds and three monofluorides), ωB97M-V is off by a mean of 0.22 eV (2.9%), which passes the limit of 5% that was set beforehand, as do its trends."], "members": [{"member": "ZrCl2", "ωB97M-V": 7.2, "PBE0-D3(BJ)": 7.22, "r²SCAN-D4": 7.2, "B2GP-PLYP-D3(BJ)": 7.23, "CCSD(T)": 7.26}, {"member": "ZrCl(NMe2)", "note": "The methods disagree on the spin of ZrCl(NMe2): the singlet is lower in ωB97M-V, by up to 0.02 eV. The relaxed ZrCl(NMe2) is taken as the triplet in every method.", "ωB97M-V": 6.13, "PBE0-D3(BJ)": 6.18, "r²SCAN-D4": 6.16, "B2GP-PLYP-D3(BJ)": 6.12, "CCSD(T)": 6.15}, {"member": "Zr(NMe2)2", "note": "The methods disagree on the spin of Zr(NMe2)2: the triplet is lower in r²SCAN-D4, by up to 0.03 eV. The relaxed Zr(NMe2)2 is taken as the singlet in every method. In ωB97M-V, Zr(NMe2)2 is a mixture of spins (⟨S²⟩ is 0.52, against 0.00 for a pure singlet), and no energy is corrected for that.", "ωB97M-V": 5.49, "PBE0-D3(BJ)": 5.41, "r²SCAN-D4": 5.42, "B2GP-PLYP-D3(BJ)": 5.33, "CCSD(T)": 5.48}], "agreement": {"margin": 0.05, "all methods": {"on_each_member's_sign": {"agree": 3, "disagree": 0}, "on_each_pair's_order": {"agree": 3, "disagree": 0}}, "PBE0-D3(BJ) against ωB97M-V": {"on_each_member's_sign": {"agree": 3, "disagree": 0}, "on_each_pair's_order": {"agree": 3, "disagree": 0}, "mean_difference": -0.00333, "mean_absolute_difference_as_percent_of_the_mean_size": 0.8, "mean_absolute_difference_in_changes_between_members_as_percent_of_their_mean_size": 7.6}, "r²SCAN-D4 against ωB97M-V": {"on_each_member's_sign": {"agree": 3, "disagree": 0}, "on_each_pair's_order": {"agree": 3, "disagree": 0}, "mean_difference": -0.0133, "mean_absolute_difference_as_percent_of_the_mean_size": 0.5, "mean_absolute_difference_in_changes_between_members_as_percent_of_their_mean_size": 5.8}, "B2GP-PLYP-D3(BJ) against ωB97M-V": {"on_each_member's_sign": {"agree": 3, "disagree": 0}, "on_each_pair's_order": {"agree": 3, "disagree": 0}, "mean_difference": -0.0467, "mean_absolute_difference_as_percent_of_the_mean_size": 1.1, "mean_absolute_difference_in_changes_between_members_as_percent_of_their_mean_size": 11.1}, "CCSD(T) against ωB97M-V": {"on_each_member's_sign": {"agree": 3, "disagree": 0}, "on_each_pair's_order": {"agree": 3, "disagree": 0}, "mean_difference": 0.0233, "mean_absolute_difference_as_percent_of_the_mean_size": 0.5, "mean_absolute_difference_in_changes_between_members_as_percent_of_their_mean_size": 4.1}}}, {"quantity": "the adiabatic electron affinity, in eV", "methods_and_checks": ["Single points in PySCF, in a triple-zeta basis with diffuse functions (quadruple zeta for CCSD(T)), on ωB97X-D3(BJ) structures, with a shared spin–orbit shift and, unless the value is vertical, zero-point energy. A member may never have been made. Each ion has the lowest form that any start reached. Other isomers weren't searched for, and may lie lower. The check that follows covers only the members that are marked as within it. On 36 measured adiabatic electron affinities of transition metals' compounds (mostly oxides and carbonyls, with only two halides), ωB97M-V is off by a mean of 0.20 eV (9.8%), which passes the limit of 12% that was set beforehand, as do its trends."], "members": [{"member": "ZrCl2", "ωB97M-V": 1.56, "PBE0-D3(BJ)": 1.27, "r²SCAN-D4": 1.33, "B2GP-PLYP-D3(BJ)": 1.47, "CCSD(T)": 1.58}, {"member": "ZrCl(NMe2)", "note": "The methods disagree on the spin of ZrCl(NMe2): the singlet is lower in ωB97M-V, by up to 0.02 eV. The relaxed ZrCl(NMe2) is taken as the triplet in every method.", "ωB97M-V": 0.92, "PBE0-D3(BJ)": 0.7, "r²SCAN-D4": 0.7, "B2GP-PLYP-D3(BJ)": 0.84, "CCSD(T)": 1.0}, {"member": "Zr(NMe2)2", "note": "The methods disagree on the spin of Zr(NMe2)2: the triplet is lower in r²SCAN-D4, by up to 0.03 eV. The relaxed Zr(NMe2)2 is taken as the singlet in every method. In ωB97M-V, Zr(NMe2)2 is a mixture of spins (⟨S²⟩ is 0.52, against 0.00 for a pure singlet), and no energy is corrected for that. Its own record has more doubts.", "ωB97M-V": 0.36, "PBE0-D3(BJ)": 0.32, "r²SCAN-D4": 0.31, "B2GP-PLYP-D3(BJ)": 0.32, "CCSD(T)": 0.45}], "agreement": {"margin": 0.05, "all methods": {"on_each_member's_sign": {"agree": 3, "disagree": 0}, "on_each_pair's_order": {"agree": 3, "disagree": 0}}, "PBE0-D3(BJ) against ωB97M-V": {"on_each_member's_sign": {"agree": 3, "disagree": 0}, "on_each_pair's_order": {"agree": 3, "disagree": 0}, "mean_difference": -0.183, "mean_absolute_difference_as_percent_of_the_mean_size": 19.4, "mean_absolute_difference_in_changes_between_members_as_percent_of_their_mean_size": 20.8}, "r²SCAN-D4 against ωB97M-V": {"on_each_member's_sign": {"agree": 3, "disagree": 0}, "on_each_pair's_order": {"agree": 3, "disagree": 0}, "mean_difference": -0.167, "mean_absolute_difference_as_percent_of_the_mean_size": 17.6, "mean_absolute_difference_in_changes_between_members_as_percent_of_their_mean_size": 15.0}, "B2GP-PLYP-D3(BJ) against ωB97M-V": {"on_each_member's_sign": {"agree": 3, "disagree": 0}, "on_each_pair's_order": {"agree": 3, "disagree": 0}, "mean_difference": -0.07, "mean_absolute_difference_as_percent_of_the_mean_size": 7.4, "mean_absolute_difference_in_changes_between_members_as_percent_of_their_mean_size": 4.2}, "CCSD(T) against ωB97M-V": {"on_each_member's_sign": {"agree": 3, "disagree": 0}, "on_each_pair's_order": {"agree": 3, "disagree": 0}, "mean_difference": 0.0633, "mean_absolute_difference_as_percent_of_the_mean_size": 6.7, "mean_absolute_difference_in_changes_between_members_as_percent_of_their_mean_size": 5.8}}}, {"quantity": "the peak of the total cross section for ionisation by electrons, in Å²", "methods_and_checks": ["The binary-encounter-Bethe (BEB) model, on PySCF's Hartree–Fock orbitals with its threshold moved to DFT's ionisation energy, or on G₀W₀'s levels from ωB97X-D3(BJ). Both have core potentials beyond Ne. On 1 measured peak cross section of a transition metal's compound, BEB on Hartree–Fock's levels is off by 0.30 Å² (2.0%), but that is too few to judge."], "members": [{"member": "ZrCl2", "BEB on Hartree–Fock's levels": 11.1, "BEB on G₀W₀'s levels": 12.5}, {"member": "ZrCl(NMe2)", "note": "The methods disagree on the spin of ZrCl(NMe2): the singlet is lower in ωB97M-V, by up to 0.02 eV. The relaxed ZrCl(NMe2) is taken as the triplet in every method.", "BEB on Hartree–Fock's levels": 15.9, "BEB on G₀W₀'s levels": 18.2}, {"member": "Zr(NMe2)2", "note": "The methods disagree on the spin of Zr(NMe2)2: the triplet is lower in r²SCAN-D4, by up to 0.03 eV. The relaxed Zr(NMe2)2 is taken as the singlet in every method. In ωB97M-V, Zr(NMe2)2 is a mixture of spins (⟨S²⟩ is 0.52, against 0.00 for a pure singlet), and no energy is corrected for that.", "BEB on Hartree–Fock's levels": 21.1, "BEB on G₀W₀'s levels": 24.6}], "agreement": {"BEB on G₀W₀'s levels against BEB on Hartree–Fock's levels": {"on_each_member's_sign": {"agree": 3, "disagree": 0}, "on_each_pair's_order": {"agree": 3, "disagree": 0}, "mean_difference": 2.4, "mean_absolute_difference_as_percent_of_the_mean_size": 15.0, "mean_absolute_difference_in_changes_between_members_as_percent_of_their_mean_size": 21.0}}}, {"quantity": "the mean static electronic polarisability, in Å³", "methods_and_checks": ["ωB97M-V without its VV10 term, in PySCF, with all electrons in x2c-TZVPPall and diffuse functions. The polarisability is the electronic part alone, from the dipole in small static fields. The check that follows covers only the members that are marked as within it. On 16 measured polarisabilities (of hydrides, halides, three metallocenes and OsO4), ωB97M-V is off by a mean of 0.31 Å³ (3.6%), which passes the limit of 6% that was set beforehand, as do its trends."], "members": [{"member": "ZrCl2", "ωB97M-V": 13.9}, {"member": "ZrCl(NMe2)", "note": "The methods disagree on the spin of ZrCl(NMe2): the singlet is lower in ωB97M-V, by up to 0.02 eV. The relaxed ZrCl(NMe2) is taken as the triplet in every method.", "ωB97M-V": 18.5}, {"member": "Zr(NMe2)2", "note": "The methods disagree on the spin of Zr(NMe2)2: the triplet is lower in r²SCAN-D4, by up to 0.03 eV. The relaxed Zr(NMe2)2 is taken as the singlet in every method. In ωB97M-V, Zr(NMe2)2 is a mixture of spins (⟨S²⟩ is 0.52, against 0.00 for a pure singlet), and no energy is corrected for that.", "ωB97M-V": 23.5}]}]}